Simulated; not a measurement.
{"formula": "YPS", "space_group": "Pnma", "property": "electric field gradients and quadrupole couplings", "method": {"name": "r²SCAN", "program": "dft", "known_error": "In our tests on 74 crystals, 83 quadrupole couplings of various elements lay typically 10% from the measured ones, and within 25% four times in five, though small ones can be far off."}, "notes": ["The gradients are for atoms at rest. Vzz is the tensor's principal value of largest size. A coupling is the size of eQVzz/h, for the isotope's tabulated quadrupole moment Q (Stone, IAEA, INDC(NDS)-0833, 2021). A site's number counts its element's sites in the structure's order."], "structure": {"cell": {"a": 5.378, "b": 5.335, "c": 16.747}, "sites": [["Y", "4c", 0.0123, 0.25, 0.147], ["Y", "4c", 0.4854, 0.25, 0.8619], ["P", "8d", 0.2043, 0.5386, 0.9972], ["S", "4c", 0.0088, 0.25, 0.3162], ["S", "4c", 0.4867, 0.25, 0.6888]], "relaxed_in": "r²SCAN", "starting_structure": "a calculated one from the Materials Project"}, "values": {"sites": {"Y1": {"Vzz_1e21_V_per_m2": 3.59, "asymmetry": 0.11}, "Y2": {"Vzz_1e21_V_per_m2": 3.4, "asymmetry": 0.5}, "P": {"Vzz_1e21_V_per_m2": -11.1, "asymmetry": 0.6}, "S1": {"Vzz_1e21_V_per_m2": -2.27, "asymmetry": 0.13, "Vzz_axis": "along c (towards a neighbouring Y)", "isotope": "33S", "quadrupole_coupling_size_MHz": 3.81, "highest_NQR_line_MHz": 1.91}, "S2": {"Vzz_1e21_V_per_m2": -2.03, "asymmetry": 0.65, "Vzz_axis": "towards a neighbouring Y", "isotope": "33S", "quadrupole_coupling_size_MHz": 3.41, "highest_NQR_line_MHz": 1.82}}}, "ground_state": {"method": "r²SCAN", "program": "dft", "energy_above_hull_meV_per_atom": 0, "magnetic_order": "none"}, "notes_on_the_results": {"notes": ["By Löwdin's projections, S1's p orbital along the axis of Vzz holds 1.63 electrons, and the two across it 1.58 each on average; S2's p orbital along the axis of Vzz holds 1.63 electrons, and the two across it 1.58 each on average. These counts move charge from anions to cations, so they compare only between sites with like neighbours, and to about 0.03 electron. So small an imbalance says little about the gradient.", "The remaining notes are on the crystal's structure and ground state.", "At its size, the gap in r²SCAN is typically 20 to 40% too narrow, by our tests, and can be under half the real one."]}, "run_times": {"this_property": ["r²SCAN single point with electric field gradients (24 atoms, 100 k-points): 7 s on 16 vCPUs (AMD EPYC).", "r²SCAN single point (24 atoms, 100 k-points): 14 s on 16 vCPUs (Intel Xeon).", "Together these used 5.6 vCPU-minutes."]}}